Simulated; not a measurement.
{"material": "amorphous LaSmO₃ on GaN", "family": "amorphous insulators on GaN and silicon carbide", "design": {"channel": "GaN", "host": "Sm", "guest": "La", "share": 0.5, "nitrogen": 0}, "what": "one periodic stack of amorphous LaSmO₃ and GaN(0001), with two interfaces", "formula": "Ga120La19Sm19H18N120O66", "method": "Quenched from the melt with the learned potential PET-MAD, and partly relaxed in r²SCAN (our DFT code) with the channel's inner planes held. The barriers use this stack's line-up, HSE06 edges for the channel, and dielectric-dependent PBE0 edges for the vibrating glass. The channel is two mirrored halves, whose backs are capped with hydrogen and face each other across a gap.", "check_against_measurements": {"summary": "Barriers for holes were compared with 18 photoemission values from three groups, mostly of simple oxides on GaN. A change of insulator within one group's values was 0.63 eV off, against 1.03 eV for predicting no change, but among the metal oxides alone it was hardly better than predicting no change. Barriers for electrons failed the same check (1.6 eV off, no better than no change), and oxynitrides, the interface's own dipole and the other properties are unchecked.", "properties": {"barrier for holes": {"bar": "missed, with an error in a change of 0.63 eV, where 0.5 was allowed and predicting no change gives 1.03", "least_change_taken_as_resolved": "0.65 eV"}}, "failed": {"barrier for electrons": "an error in a change of 1.63 eV, against a bar of 0.50 and 1.60 for predicting no change"}}, "known_limit": "Against 12 measured cases on GaN and SiC, ten of this method's conduction edges were within about 0.8 eV, as often high as low. MgO's was about 3 eV too low, and that of an oxide of Al and Ti 1.5 eV too high. So a change in the barrier for electrons between insulators was no better than predicting none. Where our DFT code holds a lanthanide's 4f shell in the core, it uses pslibrary's PAW files with an added f projector. That projector was set by agreement with VASP, so a repeat in VASP isn't wholly independent.", "caveats": ["The learned potential treated Sm as Y. DFT has Sm with its 4f shell in the core, so the edges leave out any 4f levels.", "By our own rule, a cell is partly crystallised if its cations' strongest Bragg peak is over half a perfect crystal's. Glassy ones have 0.15 to 0.4 of it, and some lie between.", "The hybrid's gaps of these glasses can miss those of real films by about 2 eV either way. Silica's is 9.9 eV against a measured 8.9 (Afanas'ev and Stesmans, 2000), and MgO's barriers on GaN are 2.3 eV for holes and 0.1 for electrons, against a measured 1.2 and 2.8 (Supardan and colleagues, 2019)."], "against_photoemission": "This very pair wasn't compared. In the check's La₂O₃ on GaN, the barrier for holes is 0.97 eV below one group's measured value. This design may miss by another amount.", "quench_ps": 13.8, "partly_crystallised": false, "strongest_bragg_peak_of_the_cations": 0.34, "barriers_ev": {"electrons": 1.748, "holes": 0.384}, "r2scan_gap_at_one_k_point_ev": 1.575, "largest_force_left_ev_angstrom": 0.716, "structure_from_learned_potential": {"lattice_angstrom": [[9.567, 5.524, 0.0], [-9.567, 5.524, 0.0], [0.0, 0.0, 46.371]], "sites_fractional": [["Ga", 0.9932, 0.4985, 0.603], ["Ga", 0.1634, 0.8217, 0.6057], ["Ga", 0.0019, 0.0045, 0.6053], ["Ga", 0.1701, 0.3412, 0.6076], ["Ga", 0.3424, 0.6669, 0.6066], ["Ga", 0.3262, 0.1567, 0.6063], ["Ga", 0.5086, 0.4942, 0.6075], ["Ga", 0.6693, 0.8411, 0.6069], ["Ga", 0.4945, 0.9995, 0.6068], ["Ga", 0.6698, 0.3318, 0.606], ["Ga", 0.8345, 0.6738, 0.6047], ["Ga", 0.8328, 0.1621, 0.5945], ["N", 0.1695, 0.6585, 0.5911], ["N", 0.3272, 0.9929, 0.5914], ["N", 0.1684, 0.173, 0.5923], ["N", 0.3414, 0.4995, 0.5929], ["N", 0.5012, 0.8368, 0.5921], ["N", 0.4984, 0.3237, 0.5924], ["N", 0.6646, 0.6699, 0.5924], ["N", 0.8351, 0.997, 0.589], ["N", 0.6649, 0.1637, 0.5911], ["N", 0.8282, 0.5025, 0.5906], ["N", 0.0043, 0.8374, 0.5916], ["N", 0.0006, 0.3326, 0.5908], ["Ga", 0.1683, 0.6666, 0.5491], ["Ga", 0.3322, 0.9991, 0.5495], ["Ga", 0.1674, 0.168, 0.5498], ["Ga", 0.3351, 0.5002, 0.5501], ["Ga", 0.5001, 0.8338, 0.5498], ["Ga", 0.4991, 0.3321, 0.5499], ["Ga", 0.6656, 0.6667, 0.5499], ["Ga", 0.8334, 0.9964, 0.5473], ["Ga", 0.6632, 0.1662, 0.5481], ["Ga", 0.832, 0.5005, 0.5488], ["Ga", 0.0011, 0.8339, 0.5493], ["Ga", 0.0033, 0.3357, 0.5479], ["N", 0.0, 0.5, 0.5353], ["N", 0.1667, 0.8333, 0.5353], ["N", 0.0, 0.0, 0.5353], ["N", 0.1667, 0.3333, 0.5353], ["N", 0.3333, 0.6667, 0.5353], ["N", 0.3333, 0.1667, 0.5353], ["N", 0.5, 0.5, 0.5353], ["N", 0.6667, 0.8333, 0.5353], ["N", 0.5, 0.0, 0.5353], ["N", 0.6667, 0.3333, 0.5353], ["N", 0.8333, 0.6667, 0.5353], ["N", 0.8333, 0.1667, 0.5353], ["Ga", 0.0, 0.5, 0.4931], ["Ga", 0.1667, 0.8333, 0.4931], ["Ga", 0.0, 0.0, 0.4931], ["Ga", 0.1667, 0.3333, 0.4931], ["Ga", 0.3333, 0.6667, 0.4931], ["Ga", 0.3333, 0.1667, 0.4931], ["Ga", 0.5, 0.5, 0.4931], ["Ga", 0.6667, 0.8333, 0.4931], ["Ga", 0.5, 0.0, 0.4931], ["Ga", 0.6667, 0.3333, 0.4931], ["Ga", 0.8333, 0.6667, 0.4931], ["Ga", 0.8333, 0.1667, 0.4931], ["N", 0.1667, 0.6667, 0.4792], ["N", 0.3333, 1.0, 0.4792], ["N", 0.1667, 0.1667, 0.4792], ["N", 0.3333, 0.5, 0.4792], ["N", 0.5, 0.8333, 0.4792], ["N", 0.5, 0.3333, 0.4792], ["N", 0.6667, 0.6667, 0.4792], ["N", 0.8333, 1.0, 0.4792], ["N", 0.6667, 0.1667, 0.4792], ["N", 0.8333, 0.5, 0.4792], ["N", 0.0, 0.8333, 0.4792], ["N", 1.0, 0.3333, 0.4792], ["Ga", 0.1667, 0.6667, 0.437], ["Ga", 0.3333, 1.0, 0.437], ["Ga", 0.1667, 0.1667, 0.437], ["Ga", 0.3333, 0.5, 0.437], ["Ga", 0.5, 0.8333, 0.437], ["Ga", 0.5, 0.3333, 0.437], ["Ga", 0.6667, 0.6667, 0.437], ["Ga", 0.8333, 1.0, 0.437], ["Ga", 0.6667, 0.1667, 0.437], ["Ga", 0.8333, 0.5, 0.437], ["Ga", 0.0, 0.8333, 0.437], ["Ga", 1.0, 0.3333, 0.437], ["N", 0.0, 0.5, 0.4232], ["N", 0.1667, 0.8333, 0.4232], ["N", 0.0, 0.0, 0.4232], ["N", 0.1667, 0.3333, 0.4232], ["N", 0.3333, 0.6667, 0.4232], ["N", 0.3333, 0.1667, 0.4232], ["N", 0.5, 0.5, 0.4232], ["N", 0.6667, 0.8333, 0.4232], ["N", 0.5, 0.0, 0.4232], ["N", 0.6667, 0.3333, 0.4232], ["N", 0.8333, 0.6667, 0.4232], ["N", 0.8333, 0.1667, 0.4232], ["Ga", 0.0, 0.5, 0.381], ["Ga", 0.1667, 0.8333, 0.381], ["Ga", 0.0, 0.0, 0.381], ["Ga", 0.1667, 0.3333, 0.381], ["Ga", 0.3333, 0.6667, 0.381], ["Ga", 0.3333, 0.1667, 0.381], ["Ga", 0.5, 0.5, 0.381], ["Ga", 0.6667, 0.8333, 0.381], ["Ga", 0.5, 0.0, 0.381], ["Ga", 0.6667, 0.3333, 0.381], ["Ga", 0.8333, 0.6667, 0.381], ["Ga", 0.8333, 0.1667, 0.381], ["N", 0.1667, 0.6667, 0.3672], ["N", 0.3333, 1.0, 0.3672], ["N", 0.1667, 0.1667, 0.3672], ["N", 0.3333, 0.5, 0.3672], ["N", 0.5, 0.8333, 0.3672], ["N", 0.5, 0.3333, 0.3672], ["N", 0.6667, 0.6667, 0.3672], ["N", 0.8333, 1.0, 0.3672], ["N", 0.6667, 0.1667, 0.3672], ["N", 0.8333, 0.5, 0.3672], ["N", 0.0, 0.8333, 0.3672], ["N", 1.0, 0.3333, 0.3672], ["H", 0.3333, 1.0, 0.3452], ["H", 0.1667, 0.1667, 0.3452], ["H", 0.3333, 0.5, 0.3452], ["H", 0.5, 0.8333, 0.3452], ["H", 0.6667, 0.6667, 0.3452], ["H", 0.6667, 0.1667, 0.3452], ["H", 0.8333, 0.5, 0.3452], ["H", 0.0, 0.8333, 0.3452], ["H", 1.0, 0.3333, 0.3452], ["Ga", 0.0036, 0.5078, 0.9985], ["Ga", 0.1697, 0.8382, 0.0091], ["Ga", 0.0039, 0.004, 0.9995], ["Ga", 0.1667, 0.3332, 0.9982], ["Ga", 0.3357, 0.6668, 0.0092], ["Ga", 0.3423, 0.1724, 0.9991], ["Ga", 0.5004, 0.506, 0.9997], ["Ga", 0.6732, 0.8338, 0.9995], ["Ga", 0.493, 0.986, 0.0003], ["Ga", 0.6678, 0.3422, 0.9997], ["Ga", 0.8324, 0.6678, 0.0008], ["Ga", 0.831, 0.1668, 0.9963], ["N", 0.1696, 0.6704, 0.0155], ["N", 0.3369, 0.0036, 0.015], ["N", 0.1719, 0.1694, 0.0131], ["N", 0.3291, 0.497, 0.0147], ["N", 0.5053, 0.8302, 0.0156], ["N", 0.5015, 0.3398, 0.0143], ["N", 0.6689, 0.6691, 0.015], ["N", 0.8374, 0.0053, 0.013], ["N", 0.6617, 0.1647, 0.0112], ["N", 0.838, 0.5034, 0.0139], ["N", 0.0013, 0.8357, 0.0143], ["N", 0.9985, 0.3357, 0.0116], ["Ga", 0.1649, 0.6649, 0.0583], ["Ga", 0.3363, 0.0033, 0.0573], ["Ga", 0.1676, 0.1671, 0.0553], ["Ga", 0.3329, 0.4966, 0.057], ["Ga", 0.5032, 0.8351, 0.0576], ["Ga", 0.5006, 0.3344, 0.0559], ["Ga", 0.6665, 0.6669, 0.0563], ["Ga", 0.834, 0.0015, 0.0553], ["Ga", 0.6674, 0.1673, 0.0547], ["Ga", 0.8336, 0.5001, 0.0559], ["Ga", 0.9975, 0.8337, 0.0571], ["Ga", 0.9994, 0.3328, 0.0546], ["N", 0.0, 0.5, 0.0698], ["N", 0.1667, 0.8333, 0.0698], ["N", 0.0, 0.0, 0.0698], ["N", 0.1667, 0.3333, 0.0698], ["N", 0.3333, 0.6667, 0.0698], ["N", 0.3333, 0.1667, 0.0698], ["N", 0.5, 0.5, 0.0698], ["N", 0.6667, 0.8333, 0.0698], ["N", 0.5, 0.0, 0.0698], ["N", 0.6667, 0.3333, 0.0698], ["N", 0.8333, 0.6667, 0.0698], ["N", 0.8333, 0.1667, 0.0698], ["Ga", 0.0, 0.5, 0.112], ["Ga", 0.1667, 0.8333, 0.112], ["Ga", 0.0, 0.0, 0.112], ["Ga", 0.1667, 0.3333, 0.112], ["Ga", 0.3333, 0.6667, 0.112], ["Ga", 0.3333, 0.1667, 0.112], ["Ga", 0.5, 0.5, 0.112], ["Ga", 0.6667, 0.8333, 0.112], ["Ga", 0.5, 0.0, 0.112], ["Ga", 0.6667, 0.3333, 0.112], ["Ga", 0.8333, 0.6667, 0.112], ["Ga", 0.8333, 0.1667, 0.112], ["N", 0.1667, 0.6667, 0.1258], ["N", 0.3333, 1.0, 0.1258], ["N", 0.1667, 0.1667, 0.1258], ["N", 0.3333, 0.5, 0.1258], ["N", 0.5, 0.8333, 0.1258], ["N", 0.5, 0.3333, 0.1258], ["N", 0.6667, 0.6667, 0.1258], ["N", 0.8333, 1.0, 0.1258], ["N", 0.6667, 0.1667, 0.1258], ["N", 0.8333, 0.5, 0.1258], ["N", 0.0, 0.8333, 0.1258], ["N", 1.0, 0.3333, 0.1258], ["Ga", 0.1667, 0.6667, 0.168], ["Ga", 0.3333, 1.0, 0.168], ["Ga", 0.1667, 0.1667, 0.168], ["Ga", 0.3333, 0.5, 0.168], ["Ga", 0.5, 0.8333, 0.168], ["Ga", 0.5, 0.3333, 0.168], ["Ga", 0.6667, 0.6667, 0.168], ["Ga", 0.8333, 1.0, 0.168], ["Ga", 0.6667, 0.1667, 0.168], ["Ga", 0.8333, 0.5, 0.168], ["Ga", 0.0, 0.8333, 0.168], ["Ga", 1.0, 0.3333, 0.168], ["N", 0.0, 0.5, 0.1818], ["N", 0.1667, 0.8333, 0.1818], ["N", 0.0, 0.0, 0.1818], ["N", 0.1667, 0.3333, 0.1818], ["N", 0.3333, 0.6667, 0.1818], ["N", 0.3333, 0.1667, 0.1818], ["N", 0.5, 0.5, 0.1818], ["N", 0.6667, 0.8333, 0.1818], ["N", 0.5, 0.0, 0.1818], ["N", 0.6667, 0.3333, 0.1818], ["N", 0.8333, 0.6667, 0.1818], ["N", 0.8333, 0.1667, 0.1818], ["Ga", 0.0, 0.5, 0.224], ["Ga", 0.1667, 0.8333, 0.224], ["Ga", 0.0, 0.0, 0.224], ["Ga", 0.1667, 0.3333, 0.224], ["Ga", 0.3333, 0.6667, 0.224], ["Ga", 0.3333, 0.1667, 0.224], ["Ga", 0.5, 0.5, 0.224], ["Ga", 0.6667, 0.8333, 0.224], ["Ga", 0.5, 0.0, 0.224], ["Ga", 0.6667, 0.3333, 0.224], ["Ga", 0.8333, 0.6667, 0.224], ["Ga", 0.8333, 0.1667, 0.224], ["N", 0.1667, 0.6667, 0.2378], ["N", 0.3333, 1.0, 0.2378], ["N", 0.1667, 0.1667, 0.2378], ["N", 0.3333, 0.5, 0.2378], ["N", 0.5, 0.8333, 0.2378], ["N", 0.5, 0.3333, 0.2378], ["N", 0.6667, 0.6667, 0.2378], ["N", 0.8333, 1.0, 0.2378], ["N", 0.6667, 0.1667, 0.2378], ["N", 0.8333, 0.5, 0.2378], ["N", 0.0, 0.8333, 0.2378], ["N", 1.0, 0.3333, 0.2378], ["H", 0.3333, 1.0, 0.2598], ["H", 0.1667, 0.1667, 0.2598], ["H", 0.3333, 0.5, 0.2598], ["H", 0.5, 0.8333, 0.2598], ["H", 0.6667, 0.6667, 0.2598], ["H", 0.6667, 0.1667, 0.2598], ["H", 0.8333, 0.5, 0.2598], ["H", 0.0, 0.8333, 0.2598], ["H", 1.0, 0.3333, 0.2598], ["Sm", 0.7951, 0.2793, 0.805], ["O", 0.688, 0.3161, 0.6456], ["O", 0.0173, 0.0006, 0.96], ["Sm", 0.6595, 0.536, 0.9357], ["Sm", 0.4987, 0.2378, 0.6716], ["La", 0.9789, 0.2321, 0.7431], ["Sm", 0.5677, 0.0997, 0.7378], ["O", 0.6608, 0.7564, 0.7912], ["O", 0.8216, 0.1686, 0.9556], ["O", 0.3641, 0.6689, 0.6471], ["O", 0.3313, 0.7811, 0.8995], ["O", 0.9125, 0.9764, 0.7542], ["O", 0.2882, 0.1399, 0.859], ["O", 0.8725, 0.821, 0.9027], ["O", 0.3587, 0.3116, 0.6949], ["O", 0.8408, 0.5373, 0.9112], ["Sm", 0.1496, 0.586, 0.6657], ["La", 0.8718, 0.9717, 0.8039], ["Sm", 0.67, 0.5359, 0.8076], ["O", 0.1976, 0.246, 0.7603], ["O", 0.0355, 0.1786, 0.9059], ["La", 0.014, 0.3729, 0.9311], ["O", 0.6639, 0.3629, 0.9604], ["La", 0.4462, 0.3572, 0.7426], ["O", 0.5329, 0.1199, 0.8939], ["La", 0.039, 0.9526, 0.8653], ["Sm", 0.1569, 0.1852, 0.6715], ["O", 0.5278, 0.7667, 0.8482], ["La", 0.4443, 0.5449, 0.6797], ["O", 0.0977, 0.7538, 0.7619], ["Sm", 0.2531, 0.6936, 0.7484], ["O", 0.0101, 0.2168, 0.6969], ["O", 0.6126, 0.2985, 0.8184], ["O", 0.6434, 0.7654, 0.694], ["La", 0.1371, 0.0005, 0.7494], ["O", 0.2574, 0.7426, 0.7006], ["Sm", 0.5094, 0.8258, 0.8006], ["O", 0.1162, 0.9759, 0.8032], ["O", 0.169, 0.3296, 0.9586], ["Sm", 0.8405, 0.9773, 0.9298], ["O", 0.8791, 0.0258, 0.8553], ["O", 0.0484, 0.5602, 0.9606], ["La", 0.8574, 0.4942, 0.8644], ["O", 0.001, 0.2603, 0.8089], ["Sm", 0.8034, 0.5208, 0.6707], ["La", 0.6419, 0.0267, 0.861], ["La", 0.5312, 0.893, 0.6778], ["O", 0.4724, 0.8811, 0.7562], ["O", 0.6959, 0.8986, 0.6446], ["La", 0.8674, 0.5105, 0.7393], ["O", 0.8191, 0.2687, 0.8551], ["O", 0.6924, 0.0406, 0.8095], ["O", 0.8375, 0.683, 0.9618], ["O", 0.7764, 0.2683, 0.7579], ["La", 0.2703, 0.6552, 0.8561], ["O", 0.1639, 0.3691, 0.6475], ["O", 0.6843, 0.5291, 0.761], ["O", 0.7056, 0.0939, 0.7021], ["O", 0.8685, 0.7744, 0.8319], ["Sm", 0.2215, 0.414, 0.7948], ["O", 0.9883, 0.0309, 0.6439], ["Sm", 0.0155, 0.2675, 0.8587], ["O", 0.677, 0.8478, 0.9606], ["Sm", 0.2374, 0.9241, 0.677], ["La", 0.5718, 0.1409, 0.9409], ["O", 0.2357, 0.4232, 0.8466], ["O", 0.5344, 0.5859, 0.9022], ["O", 0.1148, 0.4674, 0.7563], ["Sm", 0.8545, 0.8527, 0.673], ["La", 0.474, 0.7352, 0.9316], ["O", 0.2959, 0.1237, 0.6463], ["O", 0.5394, 0.4689, 0.6465], ["O", 0.4518, 0.9264, 0.9628], ["La", 0.0182, 0.7396, 0.9306], ["La", 0.3885, 0.1277, 0.8112], ["O", 0.4802, 0.018, 0.6458], ["Sm", 0.1911, 0.1554, 0.9356], ["O", 0.4276, 0.4044, 0.8086], ["O", 0.4027, 0.1322, 0.7616], ["O", 0.8444, 0.6777, 0.7068], ["Sm", 0.3251, 0.9635, 0.8804], ["O", 0.3647, 0.1647, 0.9602], ["O", 0.8411, 0.6975, 0.644], ["O", 0.9592, 0.475, 0.6417], ["Sm", 0.0451, 0.7501, 0.8094], ["O", 0.8812, 0.5252, 0.8103], ["O", 0.2885, 0.6481, 0.8015], ["Sm", 0.6888, 0.7399, 0.8706], ["O", 0.4542, 0.564, 0.7321], ["O", 0.6553, 0.5304, 0.8562], ["La", 0.8606, 0.242, 0.6679], ["O", 0.0569, 0.4639, 0.8843], ["O", 0.1096, 0.76, 0.8561], ["La", 0.694, 0.7338, 0.7406], ["O", 0.4988, 0.5436, 0.9619], ["O", 0.4103, 0.9455, 0.8374], ["O", 0.4235, 0.0571, 0.7017], ["O", 0.171, 0.9695, 0.9102], ["O", 0.9456, 0.4565, 0.6962], ["O", 0.6448, 0.3708, 0.7065], ["La", 0.4157, 0.3882, 0.8594], ["O", 0.1497, 0.7689, 0.6442], ["O", 0.6559, 0.9012, 0.9028], ["O", 0.0925, 0.979, 0.6969]]}, "structure_after_r2scan": {"lattice_angstrom": [[9.567, 5.524, 0.0], [-9.567, 5.524, 0.0], [0.0, 0.0, 46.371]], "sites_fractional": [["Ga", 0.995, 0.5006, 0.6033], ["Ga", 0.1684, 0.8273, 0.6063], ["Ga", 0.9995, 0.0063, 0.6057], ["Ga", 0.1768, 0.3417, 0.6057], ["Ga", 0.3377, 0.6659, 0.6062], ["Ga", 0.3232, 0.1567, 0.6054], ["Ga", 0.5101, 0.4977, 0.6064], ["Ga", 0.6666, 0.8426, 0.6065], ["Ga", 0.501, 0.0038, 0.6052], ["Ga", 0.6692, 0.3331, 0.6049], ["Ga", 0.8382, 0.6788, 0.6049], ["Ga", 0.8382, 0.1662, 0.5924], ["N", 0.1681, 0.6607, 0.5908], ["N", 0.3319, 0.9962, 0.5912], ["N", 0.1659, 0.1709, 0.5911], ["N", 0.3447, 0.5032, 0.5914], ["N", 0.4988, 0.8361, 0.5915], ["N", 0.4974, 0.3248, 0.5919], ["N", 0.6679, 0.6735, 0.5922], ["N", 0.8331, 0.9969, 0.5885], ["N", 0.6706, 0.1688, 0.5896], ["N", 0.8297, 0.5056, 0.5908], ["N", 0.0078, 0.842, 0.5918], ["N", 0.0058, 0.3365, 0.5904], ["Ga", 0.1681, 0.667, 0.5493], ["Ga", 0.3323, 0.9991, 0.5495], ["Ga", 0.1667, 0.1673, 0.5494], ["Ga", 0.3359, 0.5014, 0.5497], ["Ga", 0.4997, 0.8334, 0.5497], ["Ga", 0.4986, 0.332, 0.5498], ["Ga", 0.6663, 0.6673, 0.55], ["Ga", 0.8331, 0.9956, 0.5472], ["Ga", 0.6636, 0.1668, 0.5476], ["Ga", 0.8323, 0.5012, 0.549], ["Ga", 0.0018, 0.8347, 0.5497], ["Ga", 0.005, 0.3376, 0.5478], ["N", 0.0, 0.5, 0.5353], ["N", 0.1667, 0.8333, 0.5353], ["N", 0.0, 0.0, 0.5353], ["N", 0.1667, 0.3333, 0.5353], ["N", 0.3333, 0.6667, 0.5353], ["N", 0.3333, 0.1667, 0.5353], ["N", 0.5, 0.5, 0.5353], ["N", 0.6667, 0.8333, 0.5353], ["N", 0.5, 0.0, 0.5353], ["N", 0.6667, 0.3333, 0.5353], ["N", 0.8333, 0.6667, 0.5353], ["N", 0.8333, 0.1667, 0.5353], ["Ga", 0.0, 0.5, 0.4931], ["Ga", 0.1667, 0.8333, 0.4931], ["Ga", 0.0, 0.0, 0.4931], ["Ga", 0.1667, 0.3333, 0.4931], ["Ga", 0.3333, 0.6667, 0.4931], ["Ga", 0.3333, 0.1667, 0.4931], ["Ga", 0.5, 0.5, 0.4931], ["Ga", 0.6667, 0.8333, 0.4931], ["Ga", 0.5, 0.0, 0.4931], ["Ga", 0.6667, 0.3333, 0.4931], ["Ga", 0.8333, 0.6667, 0.4931], ["Ga", 0.8333, 0.1667, 0.4931], ["N", 0.1667, 0.6667, 0.4792], ["N", 0.3333, 1.0, 0.4792], ["N", 0.1667, 0.1667, 0.4792], ["N", 0.3333, 0.5, 0.4792], ["N", 0.5, 0.8333, 0.4792], ["N", 0.5, 0.3333, 0.4792], ["N", 0.6667, 0.6667, 0.4792], ["N", 0.8333, 1.0, 0.4792], ["N", 0.6667, 0.1667, 0.4792], ["N", 0.8333, 0.5, 0.4792], ["N", 0.0, 0.8333, 0.4792], ["N", 1.0, 0.3333, 0.4792], ["Ga", 0.1667, 0.6667, 0.437], ["Ga", 0.3333, 1.0, 0.437], ["Ga", 0.1667, 0.1667, 0.437], ["Ga", 0.3333, 0.5, 0.437], ["Ga", 0.5, 0.8333, 0.437], ["Ga", 0.5, 0.3333, 0.437], ["Ga", 0.6667, 0.6667, 0.437], ["Ga", 0.8333, 1.0, 0.437], ["Ga", 0.6667, 0.1667, 0.437], ["Ga", 0.8333, 0.5, 0.437], ["Ga", 0.0, 0.8333, 0.437], ["Ga", 1.0, 0.3333, 0.437], ["N", 0.0, 0.5, 0.4232], ["N", 0.1667, 0.8333, 0.4232], ["N", 0.0, 0.0, 0.4232], ["N", 0.1667, 0.3333, 0.4232], ["N", 0.3333, 0.6667, 0.4232], ["N", 0.3333, 0.1667, 0.4232], ["N", 0.5, 0.5, 0.4232], ["N", 0.6667, 0.8333, 0.4232], ["N", 0.5, 0.0, 0.4232], ["N", 0.6667, 0.3333, 0.4232], ["N", 0.8333, 0.6667, 0.4232], ["N", 0.8333, 0.1667, 0.4232], ["Ga", 0.0, 0.5, 0.381], ["Ga", 0.1667, 0.8333, 0.381], ["Ga", 0.0, 0.0, 0.381], ["Ga", 0.1667, 0.3333, 0.381], ["Ga", 0.3333, 0.6667, 0.381], ["Ga", 0.3333, 0.1667, 0.381], ["Ga", 0.5, 0.5, 0.381], ["Ga", 0.6667, 0.8333, 0.381], ["Ga", 0.5, 0.0, 0.381], ["Ga", 0.6667, 0.3333, 0.381], ["Ga", 0.8333, 0.6667, 0.381], ["Ga", 0.8333, 0.1667, 0.381], ["N", 0.1667, 0.6667, 0.3672], ["N", 0.3333, 1.0, 0.3672], ["N", 0.1667, 0.1667, 0.3672], ["N", 0.3333, 0.5, 0.3672], ["N", 0.5, 0.8333, 0.3672], ["N", 0.5, 0.3333, 0.3672], ["N", 0.6667, 0.6667, 0.3672], ["N", 0.8333, 1.0, 0.3672], ["N", 0.6667, 0.1667, 0.3672], ["N", 0.8333, 0.5, 0.3672], ["N", 0.0, 0.8333, 0.3672], ["N", 1.0, 0.3333, 0.3672], ["H", 0.3333, 1.0, 0.3452], ["H", 0.1667, 0.1667, 0.3452], ["H", 0.3333, 0.5, 0.3452], ["H", 0.5, 0.8333, 0.3452], ["H", 0.6667, 0.6667, 0.3452], ["H", 0.6667, 0.1667, 0.3452], ["H", 0.8333, 0.5, 0.3452], ["H", 0.0, 0.8333, 0.3452], ["H", 1.0, 0.3333, 0.3452], ["Ga", 0.0049, 0.509, 0.999], ["Ga", 0.1694, 0.8387, 0.0083], ["Ga", 0.0026, 0.005, 0.9997], ["Ga", 0.1652, 0.3343, 0.998], ["Ga", 0.335, 0.6675, 0.0086], ["Ga", 0.3412, 0.1715, 0.9988], ["Ga", 0.4995, 0.5043, 0.9986], ["Ga", 0.6711, 0.8318, 0.9989], ["Ga", 0.4931, 0.9875, 0.0006], ["Ga", 0.668, 0.3445, 0.9991], ["Ga", 0.8345, 0.6689, 0.9998], ["Ga", 0.8281, 0.1661, 0.9966], ["N", 0.1699, 0.6717, 0.016], ["N", 0.3362, 0.0036, 0.0152], ["N", 0.1717, 0.1707, 0.0131], ["N", 0.3294, 0.4981, 0.0144], ["N", 0.5049, 0.8307, 0.0156], ["N", 0.5006, 0.3393, 0.0141], ["N", 0.6689, 0.6675, 0.0143], ["N", 0.8343, 0.004, 0.013], ["N", 0.6606, 0.1662, 0.0117], ["N", 0.8385, 0.5044, 0.0139], ["N", 0.0015, 0.8372, 0.0144], ["N", 0.9969, 0.3352, 0.012], ["Ga", 0.1651, 0.6654, 0.0582], ["Ga", 0.3358, 0.0032, 0.0571], ["Ga", 0.1678, 0.1674, 0.0551], ["Ga", 0.333, 0.4967, 0.0566], ["Ga", 0.5032, 0.835, 0.0573], ["Ga", 0.5004, 0.3344, 0.0555], ["Ga", 0.6665, 0.6666, 0.0556], ["Ga", 0.8333, 0.0012, 0.055], ["Ga", 0.6671, 0.1678, 0.0545], ["Ga", 0.8334, 0.5002, 0.0556], ["Ga", 0.9975, 0.8337, 0.0567], ["Ga", 0.999, 0.3326, 0.0545], ["N", 0.0, 0.5, 0.0698], ["N", 0.1667, 0.8333, 0.0698], ["N", 0.0, 0.0, 0.0698], ["N", 0.1667, 0.3333, 0.0698], ["N", 0.3333, 0.6667, 0.0698], ["N", 0.3333, 0.1667, 0.0698], ["N", 0.5, 0.5, 0.0698], ["N", 0.6667, 0.8333, 0.0698], ["N", 0.5, 0.0, 0.0698], ["N", 0.6667, 0.3333, 0.0698], ["N", 0.8333, 0.6667, 0.0698], ["N", 0.8333, 0.1667, 0.0698], ["Ga", 0.0, 0.5, 0.112], ["Ga", 0.1667, 0.8333, 0.112], ["Ga", 0.0, 0.0, 0.112], ["Ga", 0.1667, 0.3333, 0.112], ["Ga", 0.3333, 0.6667, 0.112], ["Ga", 0.3333, 0.1667, 0.112], ["Ga", 0.5, 0.5, 0.112], ["Ga", 0.6667, 0.8333, 0.112], ["Ga", 0.5, 0.0, 0.112], ["Ga", 0.6667, 0.3333, 0.112], ["Ga", 0.8333, 0.6667, 0.112], ["Ga", 0.8333, 0.1667, 0.112], ["N", 0.1667, 0.6667, 0.1258], ["N", 0.3333, 1.0, 0.1258], ["N", 0.1667, 0.1667, 0.1258], ["N", 0.3333, 0.5, 0.1258], ["N", 0.5, 0.8333, 0.1258], ["N", 0.5, 0.3333, 0.1258], ["N", 0.6667, 0.6667, 0.1258], ["N", 0.8333, 1.0, 0.1258], ["N", 0.6667, 0.1667, 0.1258], ["N", 0.8333, 0.5, 0.1258], ["N", 0.0, 0.8333, 0.1258], ["N", 1.0, 0.3333, 0.1258], ["Ga", 0.1667, 0.6667, 0.168], ["Ga", 0.3333, 1.0, 0.168], ["Ga", 0.1667, 0.1667, 0.168], ["Ga", 0.3333, 0.5, 0.168], ["Ga", 0.5, 0.8333, 0.168], ["Ga", 0.5, 0.3333, 0.168], ["Ga", 0.6667, 0.6667, 0.168], ["Ga", 0.8333, 1.0, 0.168], ["Ga", 0.6667, 0.1667, 0.168], ["Ga", 0.8333, 0.5, 0.168], ["Ga", 0.0, 0.8333, 0.168], ["Ga", 1.0, 0.3333, 0.168], ["N", 0.0, 0.5, 0.1818], ["N", 0.1667, 0.8333, 0.1818], ["N", 0.0, 0.0, 0.1818], ["N", 0.1667, 0.3333, 0.1818], ["N", 0.3333, 0.6667, 0.1818], ["N", 0.3333, 0.1667, 0.1818], ["N", 0.5, 0.5, 0.1818], ["N", 0.6667, 0.8333, 0.1818], ["N", 0.5, 0.0, 0.1818], ["N", 0.6667, 0.3333, 0.1818], ["N", 0.8333, 0.6667, 0.1818], ["N", 0.8333, 0.1667, 0.1818], ["Ga", 0.0, 0.5, 0.224], ["Ga", 0.1667, 0.8333, 0.224], ["Ga", 0.0, 0.0, 0.224], ["Ga", 0.1667, 0.3333, 0.224], ["Ga", 0.3333, 0.6667, 0.224], ["Ga", 0.3333, 0.1667, 0.224], ["Ga", 0.5, 0.5, 0.224], ["Ga", 0.6667, 0.8333, 0.224], ["Ga", 0.5, 0.0, 0.224], ["Ga", 0.6667, 0.3333, 0.224], ["Ga", 0.8333, 0.6667, 0.224], ["Ga", 0.8333, 0.1667, 0.224], ["N", 0.1667, 0.6667, 0.2378], ["N", 0.3333, 1.0, 0.2378], ["N", 0.1667, 0.1667, 0.2378], ["N", 0.3333, 0.5, 0.2378], ["N", 0.5, 0.8333, 0.2378], ["N", 0.5, 0.3333, 0.2378], ["N", 0.6667, 0.6667, 0.2378], ["N", 0.8333, 1.0, 0.2378], ["N", 0.6667, 0.1667, 0.2378], ["N", 0.8333, 0.5, 0.2378], ["N", 0.0, 0.8333, 0.2378], ["N", 1.0, 0.3333, 0.2378], ["H", 0.3333, 1.0, 0.2598], ["H", 0.1667, 0.1667, 0.2598], ["H", 0.3333, 0.5, 0.2598], ["H", 0.5, 0.8333, 0.2598], ["H", 0.6667, 0.6667, 0.2598], ["H", 0.6667, 0.1667, 0.2598], ["H", 0.8333, 0.5, 0.2598], ["H", 0.0, 0.8333, 0.2598], ["H", 1.0, 0.3333, 0.2598], ["Sm", 0.7918, 0.2818, 0.803], ["O", 0.6814, 0.3127, 0.6441], ["O", 0.0112, 0.0078, 0.9606], ["Sm", 0.6677, 0.5576, 0.9325], ["Sm", 0.4802, 0.2135, 0.6705], ["La", 0.951, 0.2232, 0.7382], ["Sm", 0.5509, 0.0992, 0.7361], ["O", 0.6246, 0.7506, 0.7938], ["O", 0.8091, 0.165, 0.9565], ["O", 0.3577, 0.6594, 0.6457], ["O", 0.2863, 0.7748, 0.9047], ["O", 0.8744, 0.9684, 0.7543], ["O", 0.2568, 0.1367, 0.8592], ["O", 0.8264, 0.7786, 0.9036], ["O", 0.353, 0.3078, 0.6947], ["O", 0.8457, 0.5197, 0.9125], ["Sm", 0.1236, 0.5199, 0.6701], ["La", 0.8434, 0.9604, 0.8047], ["Sm", 0.654, 0.5366, 0.8078], ["O", 0.1708, 0.2336, 0.7575], ["O", 0.0173, 0.1797, 0.9071], ["La", 0.9965, 0.3693, 0.9322], ["O", 0.6652, 0.3679, 0.9603], ["La", 0.4208, 0.3506, 0.7431], ["O", 0.5244, 0.1355, 0.8941], ["La", 0.0101, 0.9168, 0.8622], ["Sm", 0.1418, 0.1791, 0.6724], ["O", 0.491, 0.7721, 0.8494], ["La", 0.4337, 0.533, 0.6767], ["O", 0.0869, 0.7534, 0.7543], ["Sm", 0.2475, 0.6645, 0.7452], ["O", 0.0068, 0.2758, 0.6895], ["O", 0.5996, 0.2944, 0.8129], ["O", 0.5992, 0.7532, 0.6937], ["La", 0.1038, 0.9901, 0.7518], ["O", 0.2546, 0.7126, 0.6986], ["Sm", 0.4747, 0.8327, 0.8023], ["O", 0.0901, 0.9508, 0.8033], ["O", 0.16, 0.3325, 0.9588], ["Sm", 0.8309, 0.967, 0.928], ["O", 0.8456, 0.001, 0.858], ["O", 0.0598, 0.5663, 0.9617], ["La", 0.8438, 0.4977, 0.8651], ["O", 0.9831, 0.231, 0.8091], ["Sm", 0.7946, 0.5174, 0.6697], ["La", 0.6277, 0.0349, 0.8615], ["La", 0.4833, 0.8681, 0.6757], ["O", 0.4719, 0.8639, 0.7526], ["O", 0.6839, 0.9014, 0.6439], ["La", 0.8396, 0.5143, 0.7407], ["O", 0.8098, 0.2719, 0.8543], ["O", 0.6735, 0.0394, 0.8102], ["O", 0.8512, 0.688, 0.9613], ["O", 0.7652, 0.2571, 0.7548], ["La", 0.2444, 0.6442, 0.8609], ["O", 0.1974, 0.3726, 0.6448], ["O", 0.6463, 0.5341, 0.7592], ["O", 0.6959, 0.0787, 0.6995], ["O", 0.8262, 0.752, 0.8331], ["Sm", 0.196, 0.3981, 0.7944], ["O", 0.9664, 0.0401, 0.6429], ["Sm", 0.0018, 0.2545, 0.8607], ["O", 0.6656, 0.8315, 0.96], ["Sm", 0.1739, 0.8649, 0.6851], ["La", 0.5727, 0.1469, 0.9413], ["O", 0.2183, 0.4256, 0.8454], ["O", 0.4853, 0.5802, 0.9], ["O", 0.0771, 0.4438, 0.7581], ["Sm", 0.824, 0.8458, 0.675], ["La", 0.4538, 0.7356, 0.9325], ["O", 0.2788, 0.1194, 0.6442], ["O", 0.55, 0.4798, 0.645], ["O", 0.451, 0.9296, 0.9631], ["La", 0.0299, 0.7265, 0.9289], ["La", 0.3677, 0.1391, 0.811], ["O", 0.523, 0.0421, 0.6436], ["Sm", 0.1856, 0.1608, 0.9349], ["O", 0.4015, 0.3854, 0.8089], ["O", 0.3717, 0.1199, 0.7599], ["O", 0.795, 0.664, 0.7056], ["Sm", 0.3136, 0.9743, 0.8817], ["O", 0.3594, 0.1561, 0.96], ["O", 0.8545, 0.7109, 0.644], ["O", 0.9532, 0.4656, 0.6414], ["Sm", 0.0684, 0.729, 0.8043], ["O", 0.8673, 0.5273, 0.8027], ["O", 0.2375, 0.6575, 0.8024], ["Sm", 0.6588, 0.7365, 0.8689], ["O", 0.3933, 0.5544, 0.7362], ["O", 0.6284, 0.5088, 0.8592], ["La", 0.7985, 0.1769, 0.6608], ["O", 0.0471, 0.4573, 0.8857], ["O", 0.0698, 0.728, 0.8569], ["La", 0.6365, 0.7375, 0.7429], ["O", 0.4915, 0.5321, 0.9608], ["O", 0.3857, 0.9553, 0.8362], ["O", 0.3895, 0.0173, 0.6981], ["O", 0.1345, 0.957, 0.9086], ["O", 0.9546, 0.5171, 0.6993], ["O", 0.6191, 0.3282, 0.7101], ["La", 0.3897, 0.3842, 0.8624], ["O", 0.1683, 0.7802, 0.6439], ["O", 0.6284, 0.9069, 0.9039], ["O", 0.0512, 0.9736, 0.699]]}, "definitions": "The barrier for holes is the channel's valence edge less the insulator's, and that for electrons is the insulator's conduction edge less the channel's. By our own rule, the glass's valence edge passes over one filled level for every 20 anions, which in oxides usually puts it 0.2 to 0.7 eV under the highest, and with nitrogen can put it further. Its conduction edge passes over up to as many empty levels that are spread over fewer than ten atoms.", "run_times": ["r²SCAN and HSE06 on the channel's crystal in our DFT code (4 atoms): 11 s on 16 vCPUs (Intel Xeon).", "melt, quench and vibrations of the glass with PET-MAD, 6 runs (95 atoms): 1,414 to 2,015 s each on 4 vCPUs (AMD EPYC).", "r²SCAN relaxation of the glass in our DFT code, 6 runs (95 atoms): 332 to 1,106 s each on 16 vCPUs (Intel Xeon).", "levels of the glass in our DFT code, once with HSE06 and twice with dielectric-dependent PBE0, 6 runs (95 atoms): 405 to 576 s each on 16 vCPUs (Intel Xeon).", "melt and quench of the insulator on the channel with PET-MAD, 10 runs (272 atoms): 841 to 1,545 s each on 16 vCPUs (AMD EPYC, Intel Xeon).", "r²SCAN relaxation of the stack in our DFT code, 10 runs (362 atoms): 567 to 1,617 s each on 16 vCPUs (Intel Xeon)."]}